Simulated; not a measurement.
{"formula": "Ca2NiTiO6", "space_group": "R-3", "property": "Bader charges", "method": {"name": "r²SCAN+U (U = 2.4 eV on Ni and 1.4 eV on Ti), with Bader's analysis of the density", "program": "our DFT code", "known_error": "In our tests on over 100 crystals, our DFT code's and VASP's mean charges of an element differed by 0.01 e in the median, and by about 0.3 e at most, in perchlorates, where our DFT code's match a calculation with all the electrons."}, "notes": ["A Bader charge is not an oxidation state: in a salt it's usually smaller, and in an alloy it also counts how the atoms share the space.", "Our own script averages the atoms' charges, and gives any maximum of the density on a bond between two like atoms of a non-metal or metalloid to those atoms.", "The remaining notes are on the crystal's structure and ground state.", "In a compound of low-spin Fe, Co or Ni without moments, the gap in r²SCAN+U can be too wide as well as too narrow."], "values": {"mean_charges_e": {"Ca": 1.61, "Ni": 1.6, "Ti": 2.34, "O": -1.19}, "mean_basin_volumes_Å3": {"Ca": 11.1, "Ni": 6.5, "Ti": 6.6, "O": 11.6}}, "structure": {"cell": {"a": 5.331, "c": 12.808}, "sites": [["Ca", "6c", 0, 0, 0.2479], ["Ni", "3a", 0, 0, 0], ["Ti", "3b", 0, 0, 0.5], ["O", "18f", 0.008, 0.442, 0.7489]], "relaxed_in": "r²SCAN+U (U = 2.4 eV on Ni and 1.4 eV on Ti)", "starting_structure": "a calculated one from the Alexandria database"}, "ground_state": {"method": "r²SCAN+U", "program": "our DFT code", "energy_above_hull_meV_per_atom": 52, "magnetic_order": "none"}, "run_times": {"this_property": ["Our DFT code, r²SCAN+U single point with Bader charges (10 atoms, 7×7×7 k-mesh): 19 s on 4 vCPUs (AMD EPYC)."]}}